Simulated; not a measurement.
{"formula": "BaRh2O6", "space_group": "P-31m", "property": "band gap", "method": {"name": "HSE06, without phonons or spin–orbit coupling", "program": "dft", "known_error": "In our one test on a magnet of a 4d or 5d metal HSE06's gap was about 2 eV wider than the measured one, and in 44 magnetic insulators of 3d metals it missed by 0.7 eV on average."}, "notes": ["Whether the gap is direct is judged in the zone of the magnetic cell, which is twice as large as the crystal's primitive cell and folds its bands.", "An atomic sphere holds only a third to three quarters of a 4d or 5d ion's spin.", "The remaining notes are on the crystal's structure and ground state.", "Without a U, r²SCAN can turn an insulating oxide or halide with moments into a metal.", "r²SCAN can give a metal moments that are too large, or that the real one lacks, and can choose the wrong order."], "caution": "Some of these results are doubtful; see the notes after them.", "values": {"band_gap_eV": 1.43, "gap_type": "direct", "least_direct_gap_eV": 1.43, "sizes_of_the_largest_moments_within_atomic_spheres_μB": {"Rh": 0.83}}, "structure": {"cell": {"a": 5.231, "c": 5.592}, "sites": [["Ba", "1a", 0, 0, 0], ["Rh", "2d", "1/3", "2/3", 0.5], ["O", "6k", 0.3961, 0, 0.3056]], "relaxed_in": "r²SCAN", "starting_structure": "a calculated one from the Alexandria database"}, "ground_state": {"method": "r²SCAN", "program": "dft", "energy_above_hull_meV_per_atom": 38, "band_gap_eV": 0.0, "magnetic_order": "antiferromagnetic"}, "notes_on_the_results": {"notes": ["HSE06 can hold up moments and open a false gap in a compound of a 4d or 5d metal that is really a metal, as many ruthenates and molybdates are.", "The structure was relaxed as a metal's, since r²SCAN leaves it no gap.", "The remaining notes are on the crystal's structure and ground state.", "Against the structure on which the magnetic orders were first compared, the lowest one's relaxation shifts atoms by up to 0.07 Å.", "The ground state leaves out spin–orbit coupling, which is strong on Rh, and can change or remove the moments, and with them the order and any gap."]}, "run_times": {"this_property": ["HSE06 single point with band energies, 2 runs (18 atoms, 75 k-points, spin-polarised): 87 s (bands at 6 k-points) and 89 s (bands at 3 k-points) on 16 vCPUs (AMD EPYC)."]}}